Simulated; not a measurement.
{"formula": "ZnGa2O4", "space_group": "Fd-3m", "property": "the elastic constants, and the bulk, shear and Young's moduli", "method": {"name": "small strains, starting from the crystal as relaxed in MS2", "program": "VASP 6.6.1", "run_in": "MS2", "as_run": ["VASP strained the relaxed crystal, in MS2."], "in_general": "The cell is strained slightly along each independent direction, its atoms are relaxed, and the elastic constants are read from the stresses, in the ground state's own method and magnetic order. The moduli are Hill's means for a dense polycrystal at 0 K. They say how a perfect crystal gives at first, and nothing of when it yields or breaks. Our DFT code, VASP or ABINIT gives the forces and stresses, and our own scripts fit the constants to them. Outside our DFT code they also relax the atoms, and they correct VASP's stress for its cutoff."}, "notes": ["VASP strained the relaxed crystal, in MS2."], "values": {"bulk_modulus_in_GPa": 189, "shear_modulus_in_GPa": 81, "Young's_modulus_in_GPa": 212}, "structure": {"origin_choice": 2, "cell": {"a": 8.339}, "sites": [["Zn", "8a", 0.125, 0.125, 0.125], ["Ga", "16d", 0.5, 0.5, 0.5], ["O", "32e", 0.2614, 0.2614, 0.2614]], "relaxed_in": "MS2", "starting_structure": "a calculated one from the Materials Project"}, "notes_on_the_results": {"notes": ["Elastic constants in GPa (atoms relaxed under strains of about 1%): C₁₁ = 256, C₁₂ = 155, C₄₄ = 111.", "A polycrystal, by Hill's mean: bulk modulus 189 GPa, shear modulus 80.9 GPa, Young's modulus 212 GPa, Poisson's ratio 0.31."]}, "run_times": {"this_calculation": ["The learned potential PET-OMat, finite-difference Hessian to precondition DFT's relaxation, 3 runs (14 atoms): 9 to 10 s each on 4 vCPUs (AMD EPYC), summing to 29 s.", "VASP, MS2 relaxation in a fixed cell for the elastic constants, 3 runs (14 atoms, 5×5×5 k-mesh): from 2.1 min (2 steps) to 7.0 min (3 steps) on 16 vCPUs, summing to 16 min.", "Together these used 4.2 vCPU-hours."]}}